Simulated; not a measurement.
{"formula": "K3NiF6", "space_group": "I4/m", "property": "effective masses", "method": {"name": "r²SCAN+U without spin–orbit coupling or phonons, as the bare bands' conductivity masses, averaged over each edge's carriers at 300 K", "program": "The DFT code and BoltzTraP2 26.3.1"}, "notes": ["A carrier's mass is the harmonic mean over directions.", "The distance to the next band is the least at one k-point, among the states within 0.1 eV of the edge.", "The moments are held in their order, which a real crystal may have lost at 300 K. Another order, even of nearly the same energy, can halve or double a heavy mass.", "Values are capped at 50 mₑ. A heavier mass is only rough, and the interpolation's noise can make it far too light.", "These masses can depend strongly on the U, and with the same U two codes differed by a quarter in one of our tests. Real carriers in such a crystal may hop as small polarons, which are left out.", "The remaining notes are on the crystal's structure and ground state.", "In our tests on five chlorides and bromides, the gap in r²SCAN with a U was up to 1.5 eV too narrow. We have tested no fluoride, whose gap may be several eV too narrow.", "r²SCAN+U can choose the wrong magnetic order, or give one to a crystal that really has none."], "caution": "Some of these results are doubtful; see the notes after them.", "structure": {"cell": {"a": 5.874, "c": 9.064}, "sites": [["K", "2a", 0, 0, 0], ["K", "4d", 0, 0.5, 0.25], ["Ni", "2b", 0, 0, 0.5], ["F", "4e", 0, 0, 0.2778], ["F", "8h", 0.2201, 0.3695, 0]], "relaxed_in": "r²SCAN+U (U = 2.4 eV on Ni)", "starting_structure": "a calculated one from the Open Quantum Materials Database"}, "values": {"electron_mass_mₑ": 17, "electron_masses_by_direction_mₑ": {"in the ab plane": 11, "along c": "over 50"}, "electron_density_of_states_mass_mₑ": 13, "effective_density_of_conduction_states_at_300_K_per_cm3": 1.2e+21, "distance_to_the_next_conduction_band_of_its_spin_eV": 1.46, "hole_mass_mₑ": 4.5, "hole_masses_by_direction_mₑ": {"in the ab plane": "over 50", "along c": 1.6}, "hole_density_of_states_mass_mₑ": 10, "effective_density_of_valence_states_at_300_K_per_cm3": 8.4e+20, "distance_to_the_next_valence_band_of_its_spin_eV": 0.9}, "ground_state": {"method": "r²SCAN+U", "program": "dft", "energy_above_hull_meV_per_atom": 3, "magnetic_order": "antiferromagnetic"}, "notes_on_the_results": {"notes": ["Electrons: 11.4 mₑ in the ab plane and 690 along c, with a harmonic mean of 16.9. Their density-of-states mass, with all bands and valleys, is 13.3 mₑ. At the edge's own wavevector, the next band of its spin lies 1.48 eV higher. Among the states within 0.1 eV of the edge, that vertical distance falls to about 1.46 eV.", "Holes: 63 mₑ in the ab plane and 1.58 along c, with a harmonic mean of 4.51. Their density-of-states mass, with all bands and valleys, is 10.4 mₑ. At the edge's own wavevector, the next band of its spin lies 1.04 eV lower. Among the states within 0.1 eV of the edge, that vertical distance falls to about 0.90 eV.", "The gap of these bands, 1.40 eV, is well under HSE06's, 3.30, but HSE06 can overstate the gaps of such compounds, so either may be the nearer.", "The magnetic cell is twice as large as the crystal's primitive cell. That folds the bands, so the next band can be the same one, brought from another wavevector."], "on_the_method": {"known_error": "We have no test on magnets or on bands as narrow as its electrons' and holes', whose masses depend strongly on the functional and the U, and whose real carriers often hop as small polarons."}}, "run_times": {"this_property": ["r²SCAN+U single point with band energies, 5 runs (20 atoms, 128 k-points, spin-polarised): from 22 s (bands at 267 k-points) to 69 s (bands at 320 k-points) on 16 vCPUs, summing to 4.0 min.", "BoltzTraP2, band interpolation and Boltzmann transport (20 atoms, 4 bands, 584 irreducible k-points): 6 s on 4 vCPUs (Intel Xeon).", "Together these used 64 vCPU-minutes."]}}